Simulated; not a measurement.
{"formula": "MgTi2Ni3", "space_group": "P4/mmm", "property": "Bader charges", "method": {"name": "r²SCAN, with Bader's analysis of the density", "program": "our DFT code", "known_error": "In our tests on over 100 crystals, our DFT code's and VASP's mean charges of an element differed by 0.01 e in the median, and by about 0.3 e at most, in perchlorates, where our DFT code's match a calculation with all the electrons."}, "notes": ["Sites are numbered by element in the order of the structure's list, and are given only where an element's atoms differ by 0.05 e or more.", "A Bader charge is not an oxidation state: in a salt it's usually smaller, and in an alloy it also counts how the atoms share the space.", "Our own script averages the atoms' charges, and gives any maximum of the density on a bond between two like atoms of a non-metal or metalloid to those atoms.", "Electrons between the atoms, as in an electride, count as an atom's unless the density has a maximum there."], "caution": "The crystal's structure or ground state is in some doubt; see the notes after the results.", "values": {"mean_charges_e": {"Mg": 1.54, "Ti": 1.36, "Ni": -1.42}, "charges_of_unlike_sites_e": {"Ni1": -1.17, "Ni2": -1.54}, "mean_basin_volumes_Å3": {"Mg": 6.1, "Ti": 9.8, "Ni": 19.1}}, "structure": {"cell": {"a": 3.011, "c": 9.154}, "sites": [["Mg", "1a", 0, 0, 0], ["Ti", "2g", 0, 0, 0.3354], ["Ni", "1d", 0.5, 0.5, 0.5], ["Ni", "2h", 0.5, 0.5, 0.1985]], "relaxed_in": "r²SCAN", "starting_structure": "a calculated one from the Alexandria database"}, "ground_state": {"method": "r²SCAN", "program": "our DFT code", "energy_above_hull_meV_per_atom": 37, "magnetic_order": "antiferromagnetic"}, "notes_on_the_results": {"notes": ["The remaining notes are on the crystal's structure and ground state.", "Only some starts reach its moments, and DFT often gives such a metal moments that the real one lacks, so this one's may not be real."]}, "run_times": {"this_property": ["Our DFT code, r²SCAN single point with Bader charges (12 atoms, 512 k-points, spin-polarised): 24 s on 16 vCPUs (AMD EPYC)."]}}